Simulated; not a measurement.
{"formula": "K2PbO2", "space_group": "P-1", "property": "spin–orbit splittings at the band edges", "method": {"name": "r²SCAN with spin–orbit coupling", "program": "dft", "known_error": "In our tests on 11 semiconductors with no atom heavier than tellurium, r²SCAN's split-off energies were typically 5% under the measured ones (in Carrier and Wei, arXiv:cond-mat/0403409), while its gaps are usually too narrow, and its spin splittings have had only one test against measurement (Sakano et al., arXiv:1205.3005)."}, "notes": ["The bands, and so the gap, were made self-consistent with spin–orbit coupling, with no atom moved.", "The crystal has an inversion, which with time reversal keeps every level twofold, so no band's spins are split.", "Coordinates of k are in the reciprocal axes of the conventional cell.", "The remaining notes are on the crystal's structure and ground state.", "The gap in r²SCAN is typically 20 to 30% too narrow, by our tests."], "values": {"r²SCAN_gap_without_the_coupling_eV": 2.22, "r²SCAN_gap_with_the_coupling_eV": 2.19, "valence_top_at": "zone-boundary point k = (0.5, 0.5, 0.5)", "conduction_bottom_at": "zone-boundary point k = (0.5, 0.5, 0.5)", "valence_spin_splitting_meV": 0, "valence_spin_splitting_coefficient_α_eV_Å": 0, "conduction_spin_splitting_meV": 0, "conduction_spin_splitting_coefficient_α_eV_Å": 0}, "structure": {"cell": {"a": 7.316, "b": 7.525, "c": 9.96, "alpha": 84.86, "beta": 70.05, "gamma": 61.23}, "sites": [["K", "2i", 0.0669, 0.452, 0.1681], ["K", "2i", 0.0793, 0.9269, 0.1736], ["K", "2i", 0.2342, 0.2736, 0.4949], ["K", "2i", 0.3956, 0.568, 0.8617], ["Pb", "2i", 0.2975, 0.7163, 0.475], ["Pb", "2i", 0.3992, 0.0598, 0.8668], ["O", "2i", 0.0568, 0.2176, 0.9857], ["O", "2i", 0.191, 0.5984, 0.3489], ["O", "2i", 0.3369, 0.4801, 0.6306], ["O", "2i", 0.4983, 0.7992, 0.0072]], "relaxed_in": "r²SCAN", "starting_structure": "a calculated one from the Materials Project"}, "ground_state": {"method": "r²SCAN", "program": "dft", "energy_above_hull_meV_per_atom": 0, "magnetic_order": "none"}, "notes_on_the_results": {"notes": ["Without the coupling, neither edge is a threefold level that lies clear of the other bands, so no split-off energy is given."]}, "run_times": {"this_property": ["r²SCAN+SOC single point with band energies (20 atoms, 24 k-points, with a search for the band edges over many further k-points): 23 s on 16 vCPUs (AMD EPYC)."]}}